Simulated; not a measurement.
{"formula": "Na2BaSiO4", "space_group": "I-42m", "property": "orbital make-up of the electronic states", "method": {"name": "r²SCAN, with Löwdin's projections of the states", "program": "our DFT code", "known_error": "In our tests on 61 crystals, our DFT code and VASP agreed within 0.05 eV on a centre and 1 point on a share nine times in ten, but another choice of orbitals often changes a share by 10 to 60% of itself, and typically moves a centre by 0.1 eV, or by 0.3 for an early metal's d and 0.7 for a metal's p."}, "notes": ["Our DFT code projects the states on free atoms' orbitals, made orthogonal by Löwdin's method, and our own script averages over energy, so counts and shares are approximate.", "A shell's centre is the mean energy of the middle 80% of its filled states, over all its element's atoms, and its marks are the means around their 10% and 90% points. Its count includes its share of the bonds, so a formally empty shell has one too.", "What a shell has below the lowest energy that is counted, as in the 2s bands of N, O and F, is left out, so its count can be short.", "Energies are from the valence-band top, and states are counted down to −12 eV, or −17 for Ba 5p. A shell may have gaps between its marks, so its centre is a mean and needn't be a level. Weight in a distant band can pull a mark far out, and the centre too.", "The shares of the highest filled and the lowest empty state are means over any states that are degenerate with them. Those within 0.3 eV can differ, since a flatter band nearby can outweigh that state.", "The empty d shell of Ba is projected on for the shares, and not for the counts.", "The d shell of Ba is wide enough to take in part of the neighbours' states, so its weight in the filled states can be too high.", "These states are calculated without spin–orbit coupling, which would split Ba 5p.", "The remaining notes are on the crystal's structure and ground state.", "The gap in r²SCAN is typically 20 to 30% too narrow, by our tests."], "caution": "Some of these results are doubtful; see the notes after them.", "structure": {"cell": {"a": 5.681, "c": 6.968}, "sites": [["Na", "4d", 0, 0.5, 0.25], ["Ba", "2a", 0, 0, 0], ["Si", "2b", 0, 0, 0.5], ["O", "8i", 0.169, 0.169, 0.366]], "relaxed_in": "r²SCAN", "starting_structure": "a calculated one from the Alexandria database"}, "values": {"filled_shells": {"Ba 5p": {"electrons_per_atom": 5.9, "centre_eV": -10.84, "lower_mark_eV": -11.0, "upper_mark_eV": -10.2}, "Si 3p": {"electrons_per_atom": 0.9, "centre_eV": -3.16, "lower_mark_eV": -3.6, "upper_mark_eV": -2.3}, "O 2p": {"electrons_per_atom": 5.3, "centre_eV": -1.65, "lower_mark_eV": -3.9, "upper_mark_eV": -0.3}}, "shares_within_0.3_eV_of_the_valence_band_top_percent": {"O 2p": 96, "Ba 5d": 1, "the rest": 2}, "shares_within_0.3_eV_of_the_conduction_band_bottom_percent": {"Ba 5d": 4, "O 2p": 3, "the rest": 93}, "shares_of_the_highest_filled_state_percent": {"O 2p": 99, "the rest": 1}, "shares_of_the_lowest_empty_state_percent": {"Ba 5d": 3, "O 2p": 1, "the rest": 96}}, "ground_state": {"method": "r²SCAN", "program": "our DFT code", "energy_above_hull_meV_per_atom": 32, "magnetic_order": "none"}, "notes_on_the_results": {"notes": ["The highest energy at which Ba 5p holds most of the states is −10.56 eV, and the next band begins 5.35 eV above that.", "The rest of the states lies in shells that aren't named, such as most elements' outer s, or in no orbital, as between the atoms. At the conduction-band bottom it is so large that the named shells are a poor description. Most metals' empty p shells aren't projected on, so their neighbours' counts and shares take in part of that weight."]}, "run_times": {"this_property": ["Our DFT code, r²SCAN single point with density of states, 2 runs (8 atoms, 6×6×6 k-mesh, 14×14×14 k-mesh for the density of states): 16 to 19 s each on 16 vCPUs (Intel Xeon).", "Of these, the runs added for the analysis of the shells (methods run: r²SCAN) used 4.3 vCPU-minutes.", "Of these, the runs added for the analysis of the band edges (methods run: r²SCAN) used 5.1 vCPU-minutes.", "A calculation may also rest on runs that weren't added for it."]}}